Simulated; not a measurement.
{"material": "amorphous Si₆₇C₃₃ at 2.203 g/cm³", "nominal_atomic_percent": {"C": 33.0, "Si": 67.0}, "how_its_cells_were_made": "Learned potentials (NEPs) cooled 6 melts of about 100 atoms (starting temperature 2800 to 3400 K) at 6.1 to 29 K/ps, at the stated density. Of several coolings of each, the amorphous one of lowest energy was annealed by the learned potential PET-MAD. The amorphous ones were 2 from the NEP fitted to PBEsol. VASP, in r²SCAN+rVV10 without spin, then relaxed each glass's atoms at 0 K. Springs hindered gas molecules from forming while it was hot. The density is an input. So fast a quench leaves far more dangling bonds than a real film has, and the composition may really crystallise or unmix.", "cell": "Number 1 of 1. One cell's values scatter about the glass's.", "atoms_in_the_cell": {"C": 33, "Si": 67}, "structure": {"method": "A learned potential's quench, last relaxed in r²SCAN+rVV10 by our DFT code.", "cubic_cell_side_angstrom": 11.975, "positions_angstrom": {"C": [[6.17, 7.5, 9.58], [6.89, 4.75, 11.58], [6.2, 5.81, 4.45], [6.53, 3.36, 2.41], [8.37, 9.44, 10.63], [4.81, 2.83, 11.6], [11.2, 9.1, 0.51], [6.58, 8.48, 6.06], [8.24, 1.17, 3.21], [8.74, 10.2, 4.35], [9.54, 9.57, 3.11], [10.97, 11.36, 10.05], [8.51, 6.09, 2.09], [4.04, 8.0, 4.06], [5.5, 10.69, 4.33], [7.43, 10.78, 1.4], [10.2, 11.64, 0.79], [8.04, 1.83, 0.15], [6.97, 8.27, 3.15], [4.69, 4.77, 9.12], [9.03, 7.0, 5.16], [5.14, 3.39, 6.36], [2.25, 10.48, 3.53], [8.65, 7.34, 1.0], [8.81, 8.05, 8.17], [5.18, 10.01, 11.37], [7.08, 5.66, 7.29], [11.26, 2.41, 11.65], [5.4, 6.36, 1.62], [2.98, 9.81, 6.45], [7.77, 3.27, 5.25], [4.31, 7.02, 7.02], [3.24, 8.47, 9.43]], "Si": [[0.66, 3.54, 11.87], [2.4, 10.43, 1.69], [8.55, 0.41, 1.45], [11.82, 11.58, 5.82], [0.87, 6.75, 5.41], [5.24, 7.98, 2.55], [2.53, 6.8, 3.62], [11.69, 8.76, 6.08], [2.68, 6.0, 6.93], [9.45, 11.91, 8.9], [6.61, 3.08, 0.54], [8.43, 4.91, 10.46], [11.77, 7.75, 9.74], [5.21, 7.29, 5.38], [11.82, 5.52, 1.02], [3.62, 9.84, 4.65], [1.16, 8.97, 0.37], [5.24, 1.57, 10.1], [10.55, 7.46, 7.78], [9.23, 3.37, 6.49], [7.03, 10.54, 11.51], [6.59, 4.65, 5.8], [2.14, 0.37, 0.27], [6.24, 11.7, 5.82], [5.81, 11.27, 2.48], [8.28, 9.83, 8.7], [11.51, 0.57, 11.6], [9.83, 8.68, 4.72], [3.95, 11.45, 10.75], [6.18, 9.81, 7.43], [2.74, 4.77, 9.08], [4.56, 9.82, 1.18], [3.01, 2.57, 0.42], [10.08, 10.25, 11.36], [3.17, 4.42, 3.36], [7.53, 0.76, 10.56], [7.99, 7.59, 9.88], [2.07, 6.99, 9.43], [7.78, 6.67, 3.75], [7.81, 4.18, 8.3], [5.56, 6.28, 8.31], [3.63, 4.18, 5.64], [5.44, 4.92, 2.93], [10.86, 10.32, 2.0], [1.37, 10.4, 7.04], [5.5, 3.27, 8.29], [0.54, 10.9, 3.7], [9.89, 0.88, 6.62], [6.18, 2.06, 5.46], [0.27, 10.14, 9.22], [3.94, 8.82, 7.67], [5.07, 4.65, 10.96], [8.16, 9.01, 1.97], [4.81, 8.24, 10.56], [9.54, 3.16, 11.89], [7.9, 7.3, 6.71], [4.1, 6.46, 0.21], [8.46, 0.02, 4.83], [9.66, 4.57, 1.96], [8.25, 3.09, 3.39], [1.89, 6.86, 1.28], [10.47, 7.37, 0.14], [7.12, 6.14, 0.84], [2.26, 9.84, 10.31], [6.96, 9.47, 4.54], [6.26, 1.58, 3.12], [10.42, 5.83, 5.96]]}}, "density": {"method": "It's an input.", "g_per_cm3": 2.2}, "pressure": {"method": "The static pressure at that density, in r²SCAN+rVV10 by our DFT code.", "known_error": "It was within 1.5 GPa of VASP's in 19 films. It depends on the quench, and isn't a prediction of a deposited film's stress.", "gpa": -7.9}, "thermal_conductivity": {"method": "Calculated by the harmonic theory of Allen and Feldman, in r²SCAN+rVV10 without spin, by our plane-wave PAW DFT code. That relaxed the cell's atoms again at its volume, to 0.003 eV/Å, and found its force constants by perturbation theory, at 500 eV and the k-point (¼, ¼, ¼). They were interpolated to 4×4×4 wavevectors, with the long-ranged forces of the Born charges. A mode's diffusivity sums its couplings to the others by the heat flux, and we gave that sum's delta function a Gaussian's standard deviation of 1.3 meV, which is four spacings of the lower half of the modes. The modes have Bose–Einstein statistics, and the structure is frozen at every temperature. Anharmonicity, the long free paths of sound waves, any electrons' heat and a film's interfaces are left out.", "known_error": "It failed its check, and can read far too low. For 17 films of silicon nitride, silicon and carbon at room temperature, it gave a median 0.7 of the measured value, and 0.4 to 1.0 for eight in ten. It told them apart no better than one constant does. Hydrogenated silicon came out at a third of the measured value, and a bulk diamond-like carbon at under a tenth. Three carbon films read 0.8 to 1.5 at room temperature, and 0.4 to 0.9 at 100 K.", "cautions": ["Some of these results are doubtful; see the notes after them."], "at_300_k_w_per_m_k": 0.733, "along_x_y_and_z_at_300_k_w_per_m_k": [0.679, 0.739, 0.782], "by_temperature_w_per_m_k": {"100 K": 0.365, "150 K": 0.527, "200 K": 0.628, "250 K": 0.692, "300 K": 0.733, "400 K": 0.781, "500 K": 0.807, "600 K": 0.821}, "notes_on_the_results": {"cautions": ["In this cell, halving or doubling the Gaussian changes the value at 100 K by 14%."]}}, "dielectric_response": {"method": "Perturbation theory in r²SCAN+rVV10 by our DFT code, on a shifted 2×2×2 mesh, with the ions' part from the harmonic modes at Γ. One soft mode can dominate that part in a cell.", "known_error": "These weren't checked against measurements, and defect levels in a quenched cell's gap can inflate them. In 16 cells the electronic constant was a median 7% above that of a method in VASP, and the static one 11%. In this cell, the program warned that the k-points may be too few for this response.", "electronic_dielectric_constant": 14.5, "static_dielectric_constant": 19.3, "mean_born_charges_e": {"C": -2.98, "Si": 1.47}}, "notes_on_the_results": {"remarks": ["4 of the 6 melts ended with crystallites or stacked layers, and are left out.", "At this density 1 of the 6 melts ended with a large hole, or with no network that runs through the cell in all three directions, and is left out.", "The cells that count have small voids, as 4% of their volume lies over 2.5 Å from any atom."]}, "run_times": ["r²SCAN+rVV10 relaxation, perturbation theory with a field and Allen–Feldman sums in our DFT code (100 atoms): 979 s on 16 vCPUs (AMD EPYC)."]}